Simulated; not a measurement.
{"formula": "Cs3Cd2SnCl9", "space_group": "P-3m1", "property": "Mössbauer parameters", "of": {"nucleus": "119Sn"}, "method": {"name": "r²SCAN+rVV10", "program": "dft", "known_error": "In our tests its isomer shifts missed 27 measured ones by 0.12 mm/s on average, and its splittings were typically a quarter off, and too large for tin(II)."}, "notes": ["The parameters are for atoms at rest. Velocities are for the γ ray of 23.87 keV. The splitting has the sign of eQVzz, for the excited level's tabulated quadrupole moment Q of −132 mb (Stone, IAEA, INDC(NDS)-0833, 2021).", "The isomer shift is against CaSnO₃ or SnO₂, from the density at the nucleus by a straight line that is fitted to the measured shifts of 27 sites. How well it ranks similar crystals hasn't been tested.", "Spin–orbit coupling is left out, which can move the gradients at and beside Sn. In our tests it moved some heavy elements' by next to nothing, and Bi's in Bi₂Se₃ by over half.", "The remaining notes are on the crystal's structure and ground state.", "The gap of a halide in r²SCAN+rVV10 is typically 25 to 35% too narrow, by our tests."], "structure": {"cell": {"a": 7.512, "c": 9.222}, "sites": [["Cs", "1a", 0, 0, 0], ["Cs", "2d", "1/3", "2/3", 0.331], ["Cd", "2d", "1/3", "2/3", 0.8415], ["Sn", "1b", 0, 0, 0.5], ["Cl", "3e", 0.5, 0, 0], ["Cl", "6i", 0.1717, 0.8283, 0.6747]], "relaxed_in": "r²SCAN+rVV10", "starting_structure": "a calculated one from the Alexandria database"}, "values": {"sites": {"Sn": {"isomer_shift_mm_per_s": 4.26, "quadrupole_splitting_mm_per_s": -0.01, "Vzz_1e21_V_per_m2": 0.125, "asymmetry": 0, "Vzz_axis": "along c"}}}, "ground_state": {"method": "r²SCAN+rVV10", "program": "dft", "energy_above_hull_meV_per_atom": 6, "magnetic_order": "none"}, "notes_on_the_results": {"notes": ["By Löwdin's projections, Sn's valence shell holds 1.90 s and 1.34 p electrons, of which the p orbital along the axis of Vzz holds 0.45 electrons, and the two across it 0.45 each on average. These counts move charge from anions to cations, so they compare only between sites with like neighbours, and to about 0.03 electron. In our tests an imbalance of under 0.2 electron followed the gradient poorly. In a few test crystals an s electron was worth about +3.6 mm/s of shift, and a p electron −0.4."]}, "run_times": {"this_property": ["r²SCAN+rVV10 single point with electric field gradients (15 atoms, 100 k-points): 38 s on 4 vCPUs (Intel Xeon).", "r²SCAN+rVV10 single point (15 atoms, 100 k-points): 37 s on 4 vCPUs (Intel Xeon).", "Together these used 5.0 vCPU-minutes."]}}